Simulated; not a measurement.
{"formula": "Sc2MgPd", "space_group": "P4/mmm", "property": "optical response and colour of a metal", "method": {"name": "r²SCAN", "program": "dft", "known_error": "In our tests on 21 metals, its reflectance near 633 nm missed the measured one by 4 percentage points in the median, but by 19 to 28 in copper, TiN and AuAl₂, and in an earlier test by 38 in VN."}, "notes": ["The spectrum is that of independent particles, without local fields or spin–orbit coupling. The free electrons' damping isn't calculated, but taken as 0.1 eV. The transitions between bands are smeared by 0.1 eV, and their lifetimes, which would smooth peaks and dips, are left out.", "A reflectance is a flat surface's at normal incidence, and the colour is that of its mirror reflection in daylight. They and ε are means over polarisations. The film is free-standing and has that mean ε, and the sunlight is AM1.5G. The sphere is far smaller than the wavelength, and a value for a range is a mean over photon energy.", "The lowest plasmon is taken as the first energy at which ε₁ rises through zero with an ε₂ under 2, or under 5 if that zero is sharp. The strongest peak of energy loss can lie far higher. Over 8 eV ε₁ often grazes zero, so the plasmon can be many eV wide, and another zero could have counted. Its energy hasn't been tested against measurement."], "values": {"unscreened_plasma_energy_of_free_electrons_eV": 3.81, "least_unscreened_plasma_energy_over_polarisations_eV": 3.39, "polarisation_of_plasmon_and_onset": "along c", "lowest_plasmon_eV": 11.71, "interband_onset_eV": null, "reflectance_percent": {"450 nm": 44, "550 nm": 52, "633 nm": 52, "650 nm": 53}, "permittivity_at_633_nm": {"ε1": -3.2, "ε2": 14}, "interband_ε2": {"0.5 eV": 80, "0.75 eV": 39, "1 eV": 27, "1.25 eV": 23, "1.5 eV": 19, "2 eV": 13, "3 eV": 7.5, "5 eV": 8.6}, "plasmonic_quality_−ε1/ε2_at_633_nm": 0.24, "colour_CIELAB": {"L*": 77, "a*": -2, "b*": 8, "C*": 8}, "sunlight_absorbed_by_an_opaque_piece_percent": 42, "daylight_through_a_10_nm_film_percent": 35, "width_of_hyperbolic_range_eV": 0.0, "absorption_of_a_small_sphere_in_water_um2_per_um3": {"400 to 700 nm": 25, "700 to 1350 nm": 7.0}, "mean_interband_ε2_from_800_to_2500_nm": 34}, "structure": {"cell": {"a": 4.727, "c": 3.539}, "sites": [["Sc", "2e", 0, 0.5, 0.5], ["Mg", "1a", 0, 0, 0], ["Pd", "1c", 0.5, 0.5, 0]], "relaxed_in": "r²SCAN", "starting_structure": "a calculated one from the Alexandria database"}, "ground_state": {"method": "r²SCAN", "program": "dft", "energy_above_hull_meV_per_atom": 82, "magnetic_order": "none"}, "notes_on_the_results": {"notes": ["The free electrons' plasma energy is 3.81 eV (3.4 across c and 4.5 along c). The plasmon is given for light polarised along c, where the crystal conducts best. That polarisation's ε₁ first rises through zero at 1.87 eV, but with an ε₂ of 10 that is too damped to count as a plasmon. The lowest zero that is sharp, or has little loss, is the plasmon at 11.71 eV.", "Up to 8 eV, the mean ε₂ of the transitions between bands has local peaks of 81 at 0.4 eV, 9.1 at 4.9 eV and 6.0 at 6.8 eV. For light polarised along c, the ε₂ of the transitions between bands is already over 1 at 0.3 eV, the lowest energy that is looked at, so no onset is given. A clear window, in which it stays under 1 just above the plasmon, is looked for only where the plasmon lies under 5 eV.", "At 633 nm, by axis, ε is −5.2 + 15i across c and 0.63 + 12i along c. Depending on the polarisation, it reflects 57% across c and 44% along c, a contrast of 13 points.", "The absorption of a small sphere of it in water has no strong, clear peak between 0.5 and 5 eV, but rises to 57 μm² per μm³ by 5 eV. The sphere's plasmon needs ε₁ near −3.5 and a small ε₂.", "From 1.87 eV to 2.21 eV, ε₁ is negative for one polarisation and positive for another, and that is the widest of several such stretches. But to count as hyperbolic it has to be larger in size than ε₂ in both, and no such range is 0.05 eV wide. Within that stretch it comes nearest at 1.96 eV, where ε is −5.2 + 15i across c and 0.63 + 12i along c."]}, "run_times": {"this_property": ["r²SCAN single point with independent-particle optics (4 atoms, 768 k-points, 384-point k-mesh for the optics, 65 bands, k·p interpolation between the k-points): 53 s on 4 vCPUs (Intel Xeon)."]}}